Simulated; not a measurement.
{"formula": "BiCu6O8", "space_group": "Fm-3m", "property": "orbital make-up of the electronic states", "method": {"name": "r²SCAN+U (U = 3 eV on Cu), with Löwdin's projections of the states", "program": "our DFT code", "known_error": "In our tests on eleven compounds of Cr to Ni, VASP's U, which acts on other orbitals than our DFT code's, gave the d states 1 to 9 points more of the valence edge, in one made the lowest empty state another band's, and moved the d states' centre up by up to 0.4 eV and the anion's p down by up to 0.6 in the five where those were compared, while another choice of orbitals often changes a share by 10 to 60% of itself."}, "notes": ["Our DFT code projects the states on free atoms' orbitals, made orthogonal by Löwdin's method, and our own script averages over energy, so counts and shares are approximate.", "A shell's centre is the mean energy of the middle 80% of its filled states, over all its element's atoms, and its marks are the means around their 10% and 90% points. Its count includes its share of the bonds, so a formally empty shell has one too.", "What a shell has below the lowest energy that is counted, as in the 2s bands of N, O and F, is left out, so its count can be short.", "Energies are from the Fermi level, and states are counted down to −12 eV, or −17 for Bi 6s. A shell may have gaps between its marks, so its centre is a mean and needn't be a level. Weight in a distant band can pull a mark far out, and the centre too.", "The U lowers the filled states of the shell that it acts on and raises the empty ones, so these figures depend on its size.", "Densities of states are of both spins, and are converged to about 5%, except beside narrow peaks and in dips. Those at the Fermi level are averaged over about 0.1 eV, so beside a steep edge they take in its tail.", "The rest of the states lies in shells that aren't named, such as most elements' outer s, or in no orbital, as between the atoms. Most metals' empty p shells aren't projected on, so their neighbours' counts and shares take in part of that weight.", "These states are calculated without spin–orbit coupling, which would split Bi 6p.", "The remaining notes are on the crystal's structure and ground state.", "r²SCAN+U can choose the wrong magnetic order, or give one to a crystal that really has none."], "caution": "The crystal's structure or ground state is in some doubt; see the notes after the results.", "values": {"filled_shells": {"Bi 6s": {"electrons_per_atom": 1.6, "centre_eV": -9.22, "lower_mark_eV": -10.8, "upper_mark_eV": -1.4}, "Bi 6p": {"electrons_per_atom": 1.2, "centre_eV": -5.14, "lower_mark_eV": -7.5, "upper_mark_eV": -2.8}, "Cu 3d": {"electrons_per_atom": 9.2, "centre_eV": -4.81, "lower_mark_eV": -6.8, "upper_mark_eV": -3.2}, "O 2p": {"electrons_per_atom": 5.1, "centre_eV": -4.37, "lower_mark_eV": -7.1, "upper_mark_eV": -1.7}}, "states_at_the_fermi_level_per_eV_per_atom": 0.047, "mean_states_per_eV_per_atom_in_ranges_from_the_fermi_level": {"−1.5 to 0 eV": 0.21, "−0.3 to 0 eV": 0.14, "0 to 0.3 eV": 0.1, "0 to 1.5 eV": 0.29}, "shares_at_the_fermi_level_percent": {"O 2p": 68, "Bi 6s": 23, "Cu 3d": 5, "the rest": 3}, "states_at_the_fermi_level_per_eV_per_atom_of_its_element": {"Bi 6s": 0.16, "Bi 6p": 0.001, "Cu 3d": 0.006, "O 2p": 0.061}}, "structure": {"cell": {"a": 9.328}, "sites": [["Bi", "4a", 0, 0, 0], ["Cu", "24d", 0, 0.25, 0.25], ["O", "32f", 0.144, 0.144, 0.144]], "relaxed_in": "r²SCAN+U (U = 3 eV on Cu)", "starting_structure": "a calculated one, made by putting other elements into a structure from the Materials Project or the Crystallography Open Database and relaxing it with the learned potential PET-OMat"}, "ground_state": {"method": "r²SCAN+U", "program": "our DFT code", "energy_above_hull_meV_per_atom": 64, "magnetic_order": "antiferromagnetic"}, "notes_on_the_results": {"notes": ["Within 1.5 eV of the Fermi level the density of states, per eV and atom and averaged over about 0.1 eV, is highest (0.48) at +1.25 eV. Within 1.5 eV of the Fermi level it is lowest (0.030) at −0.65 eV.", "The remaining notes are on the crystal's structure and ground state.", "In its magnetic order, a distortion strains the crystal by up to 0.3% and shifts atoms by up to 0.02 Å, which is averaged out in the structure that is given.", "The electrons with a U may settle in several states, and this is the lowest that a search found in this cell.", "The crystal comes out as a metal with its U, which suits insulators: a U favours moments, and an order of charges or orbitals that would open a gap can be missed."]}, "run_times": {"this_property": ["Our DFT code, r²SCAN+U single point with density of states (30 atoms, 144 k-points, 700-point k-mesh for the density of states, spin-polarised): 2.7 min on 16 vCPUs (AMD EPYC)."]}}